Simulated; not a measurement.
{"formula": "Ba2V2O7", "space_group": "P-1", "property": "infrared spectrum", "method": {"name": "r²SCAN, from the harmonic vibrations at Γ and the Born charges", "program": "dft", "known_error": "In our tests of r²SCAN on 200 measured infrared and Raman lines of 41 crystals, half of the frequencies were within 1.6% and nine in ten within 7%, soft ones worst, but no intensity was compared with a measurement."}, "notes": ["By symmetry, the optical modes are 33Ag, seen in Raman spectra alone; and 30Au, seen in infrared spectra alone.", "Only a few kinds of bond are examined in naming a mode's motion, so it may also stretch others.", "The lines are at their harmonic, transverse frequencies. Stability away from Γ wasn't calculated. Intensities are areas, averaged over directions and for a mole of the formula as it's written. A relative one has the largest as 100, and is null where symmetry forbids the line. Only the main shares of the kinetic energy are given.", "The remaining notes are on the crystal's structure and ground state.", "A crystal with this formula and space group has been made, but this one began from another, predicted structure, and needn't have the same arrangement of atoms.", "In our tests on thirteen oxides of pentavalent V, the gap in r²SCAN was from 13% narrower than the measured one to 30% wider, and more often wider."], "caution": "The crystal's structure or ground state is in some doubt; see the notes after the results.", "structure": {"cell": {"a": 7.105, "b": 7.378, "c": 7.632, "alpha": 89.06, "beta": 63.13, "gamma": 84.05}, "sites": [["Ba", "2i", 0.1986, 0.4334, 0.2257], ["Ba", "2i", 0.2591, 0.8558, 0.8059], ["V", "2i", 0.2126, 0.947, 0.3433], ["V", "2i", 0.3324, 0.339, 0.7347], ["O", "2i", 0.0357, 0.8978, 0.6071], ["O", "2i", 0.1516, 0.2315, 0.9286], ["O", "2i", 0.2174, 0.4335, 0.5983], ["O", "2i", 0.2221, 0.7986, 0.1799], ["O", "2i", 0.3699, 0.1104, 0.2334], ["O", "2i", 0.3984, 0.5082, 0.8406], ["O", "2i", 0.4453, 0.8187, 0.4017]], "relaxed_in": "r²SCAN", "starting_structure": "a guess, made by putting other elements into another crystal's structure, and relaxing or resizing it with learned potentials"}, "values": {"infrared_active_lines": 30, "strongest_line_cm-1": 790, "its_intensity_km_per_mol": 1403, "total_intensity_km_per_mol": 9167, "highest_polar_longitudinal_frequency_cm-1": 974, "lines": [{"frequency_cm-1": 39, "symmetry": "Au", "relative_intensity": 1, "raman_active": false, "kinetic_energy": "Ba 76%, O 17%"}, {"frequency_cm-1": 44, "symmetry": "Ag", "relative_intensity": null, "raman_active": true, "kinetic_energy": "Ba 76%, O 20%"}, {"frequency_cm-1": 53, "symmetry": "Ag", "relative_intensity": null, "raman_active": true, "kinetic_energy": "Ba 74%, O 17%"}, {"frequency_cm-1": 73, "symmetry": "Ag", "relative_intensity": null, "raman_active": true, "kinetic_energy": "Ba 85%"}, {"frequency_cm-1": 79, "symmetry": "Au", "relative_intensity": 0, "raman_active": false, "kinetic_energy": "Ba 57%, O 26%, V 18%"}, {"frequency_cm-1": 81, "symmetry": "Ag", "relative_intensity": null, "raman_active": true, "kinetic_energy": "Ba 55%, O 30%"}, {"frequency_cm-1": 82, "symmetry": "Au", "relative_intensity": 4, "raman_active": false, "kinetic_energy": "Ba 44%, O 38%, V 18%"}, {"frequency_cm-1": 91, "symmetry": "Ag", "relative_intensity": null, "raman_active": true, "kinetic_energy": "Ba 79%"}, {"frequency_cm-1": 96, "symmetry": "Ag", "relative_intensity": null, "raman_active": true, "kinetic_energy": "Ba 47%, O 33%, V 21%"}, {"frequency_cm-1": 97, "symmetry": "Au", "relative_intensity": 7, "raman_active": false, "kinetic_energy": "Ba 54%, O 34%"}, {"frequency_cm-1": 99, "symmetry": "Au", "relative_intensity": 7, "raman_active": false, "kinetic_energy": "O 58%, Ba 36%"}, {"frequency_cm-1": 114, "symmetry": "Ag", "relative_intensity": null, "raman_active": true, "kinetic_energy": "O 42%, Ba 37%, V 21%"}, {"frequency_cm-1": 122, "symmetry": "Au", "relative_intensity": 12, "raman_active": false, "kinetic_energy": "O 40%, Ba 39%, V 22%"}, {"frequency_cm-1": 131, "symmetry": "Ag", "relative_intensity": null, "raman_active": true, "kinetic_energy": "Ba 47%, O 34%, V 19%"}, {"frequency_cm-1": 134, "symmetry": "Ag", "relative_intensity": null, "raman_active": true, "kinetic_energy": "O 68%, V 18%"}, {"frequency_cm-1": 142, "symmetry": "Au", "relative_intensity": 9, "raman_active": false, "kinetic_energy": "O 52%, V 25%, Ba 23%"}, {"frequency_cm-1": 151, "symmetry": "Au", "relative_intensity": 20, "raman_active": false, "kinetic_energy": "O 54%, V 25%, Ba 22%"}, {"frequency_cm-1": 160, "symmetry": "Ag", "relative_intensity": null, "raman_active": true, "kinetic_energy": "O 58%, V 25%, Ba 18%"}, {"frequency_cm-1": 164, "symmetry": "Ag", "relative_intensity": null, "raman_active": true, "kinetic_energy": "O 58%, V 23%, Ba 20%"}, {"frequency_cm-1": 170, "symmetry": "Au", "relative_intensity": 4, "raman_active": false, "kinetic_energy": "O 58%, Ba 23%, V 19%"}, {"frequency_cm-1": 171, "symmetry": "Au", "relative_intensity": 14, "raman_active": false, "kinetic_energy": "O 50%, V 29%, Ba 21%"}, {"frequency_cm-1": 178, "symmetry": "Ag", "relative_intensity": null, "raman_active": true, "kinetic_energy": "O 70%, Ba 21%"}, {"frequency_cm-1": 182, "symmetry": "Au", "relative_intensity": 7, "raman_active": false, "kinetic_energy": "O 66%, V 19%, Ba 15%"}, {"frequency_cm-1": 185, "symmetry": "Ag", "relative_intensity": null, "raman_active": true, "kinetic_energy": "O 79%"}, {"frequency_cm-1": 198, "symmetry": "Au", "relative_intensity": 6, "raman_active": false, "kinetic_energy": "O 63%, V 22%"}, {"frequency_cm-1": 211, "symmetry": "Ag", "relative_intensity": null, "raman_active": true, "kinetic_energy": "O 72%, V 23%"}, {"frequency_cm-1": 232, "symmetry": "Au", "relative_intensity": 30, "raman_active": false, "kinetic_energy": "O 79%, V 19%"}, {"frequency_cm-1": 237, "symmetry": "Ag", "relative_intensity": null, "raman_active": true, "kinetic_energy": "O 80%"}, {"frequency_cm-1": 246, "symmetry": "Ag", "relative_intensity": null, "raman_active": true, "kinetic_energy": "O 66%, V 32%"}, {"frequency_cm-1": 266, "symmetry": "Ag", "relative_intensity": null, "raman_active": true, "kinetic_energy": "O 61%, V 38%"}, {"frequency_cm-1": 276, "symmetry": "Au", "relative_intensity": 19, "raman_active": false, "kinetic_energy": "O 86%"}, {"frequency_cm-1": 300, "symmetry": "Au", "relative_intensity": 13, "raman_active": false, "kinetic_energy": "O 90%"}, {"frequency_cm-1": 310, "symmetry": "Ag", "relative_intensity": null, "raman_active": true, "kinetic_energy": "O 65%, V 34%"}, {"frequency_cm-1": 321, "symmetry": "Ag", "relative_intensity": null, "raman_active": true, "kinetic_energy": "O 79%, V 20%"}, {"frequency_cm-1": 333, "symmetry": "Au", "relative_intensity": 1, "raman_active": false, "kinetic_energy": "O 93%"}, {"frequency_cm-1": 345, "symmetry": "Au", "relative_intensity": 1, "raman_active": false, "kinetic_energy": "O 86%"}, {"frequency_cm-1": 356, "symmetry": "Ag", "relative_intensity": null, "raman_active": true, "kinetic_energy": "O 91%"}, {"frequency_cm-1": 365, "symmetry": "Au", "relative_intensity": 10, "raman_active": false, "kinetic_energy": "O 89%"}, {"frequency_cm-1": 370, "symmetry": "Ag", "relative_intensity": null, "raman_active": true, "kinetic_energy": "O 90%"}, {"frequency_cm-1": 377, "symmetry": "Au", "relative_intensity": 0, "raman_active": false, "kinetic_energy": "O 82%, V 18%"}, {"frequency_cm-1": 389, "symmetry": "Ag", "relative_intensity": null, "raman_active": true, "kinetic_energy": "O 84%, V 16%"}, {"frequency_cm-1": 394, "symmetry": "Au", "relative_intensity": 3, "raman_active": false, "kinetic_energy": "O 95%"}, {"frequency_cm-1": 403, "symmetry": "Au", "relative_intensity": 2, "raman_active": false, "kinetic_energy": "O 84%, V 16%"}, {"frequency_cm-1": 407, "symmetry": "Ag", "relative_intensity": null, "raman_active": true, "kinetic_energy": "O 80%, V 19%"}, {"frequency_cm-1": 413, "symmetry": "Ag", "relative_intensity": null, "raman_active": true, "kinetic_energy": "O 90%"}, {"frequency_cm-1": 441, "symmetry": "Ag", "relative_intensity": null, "raman_active": true, "kinetic_energy": "O 81%, V 18%"}, {"frequency_cm-1": 448, "symmetry": "Au", "relative_intensity": 20, "raman_active": false, "kinetic_energy": "O 91%"}, {"frequency_cm-1": 516, "symmetry": "Ag", "relative_intensity": null, "raman_active": true, "kinetic_energy": "O 97%", "motion": "stretches V–O"}, {"frequency_cm-1": 519, "symmetry": "Au", "relative_intensity": 61, "raman_active": false, "kinetic_energy": "O 86%", "motion": "stretches V–O"}, {"frequency_cm-1": 634, "symmetry": "Au", "relative_intensity": 75, "raman_active": false, "kinetic_energy": "O 69%, V 31%", "motion": "stretches V–O"}, {"frequency_cm-1": 667, "symmetry": "Ag", "relative_intensity": null, "raman_active": true, "kinetic_energy": "O 90%", "motion": "stretches V–O"}, {"frequency_cm-1": 748, "symmetry": "Ag", "relative_intensity": null, "raman_active": true, "kinetic_energy": "O 68%, V 32%", "motion": "stretches V–O"}, {"frequency_cm-1": 756, "symmetry": "Au", "relative_intensity": 44, "raman_active": false, "kinetic_energy": "O 69%, V 31%", "motion": "stretches V–O"}, {"frequency_cm-1": 790, "symmetry": "Au", "relative_intensity": 100, "raman_active": false, "kinetic_energy": "O 66%, V 34%", "motion": "stretches V–O"}, {"frequency_cm-1": 799, "symmetry": "Ag", "relative_intensity": null, "raman_active": true, "kinetic_energy": "O 66%, V 34%", "motion": "stretches V–O"}, {"frequency_cm-1": 819, "symmetry": "Au", "relative_intensity": 77, "raman_active": false, "kinetic_energy": "O 69%, V 31%", "motion": "stretches V–O"}, {"frequency_cm-1": 830, "symmetry": "Ag", "relative_intensity": null, "raman_active": true, "kinetic_energy": "O 68%, V 32%", "motion": "stretches V–O"}, {"frequency_cm-1": 854, "symmetry": "Au", "relative_intensity": 21, "raman_active": false, "kinetic_energy": "O 91%", "motion": "stretches V–O"}, {"frequency_cm-1": 855, "symmetry": "Ag", "relative_intensity": null, "raman_active": true, "kinetic_energy": "O 91%", "motion": "stretches V–O"}, {"frequency_cm-1": 861, "symmetry": "Ag", "relative_intensity": null, "raman_active": true, "kinetic_energy": "O 69%, V 31%", "motion": "stretches V–O"}, {"frequency_cm-1": 873, "symmetry": "Au", "relative_intensity": 33, "raman_active": false, "kinetic_energy": "O 82%, V 18%", "motion": "stretches V–O"}, {"frequency_cm-1": 925, "symmetry": "Au", "relative_intensity": 51, "raman_active": false, "kinetic_energy": "O 70%, V 29%", "motion": "stretches V–O"}, {"frequency_cm-1": 942, "symmetry": "Ag", "relative_intensity": null, "raman_active": true, "kinetic_energy": "O 79%, V 21%", "motion": "stretches V–O"}]}, "ground_state": {"method": "r²SCAN", "program": "dft", "energy_above_hull_meV_per_atom": 48, "magnetic_order": "none"}, "notes_on_the_results": {"notes": ["The Born charges, as means over directions and each element's atoms, are 2.95 for Ba, 3.92 for V and −1.96 for O. A line's dipole needn't follow from the mean Born charges, since their principal values run from 2.92 to 6.07 for V and from −4.58 to −0.59 for O.", "The remaining notes are on the crystal's structure and ground state.", "The crystal lies 48 meV per atom above another structure of this formula, one from the Materials Project in space group P-1 too but with its atoms arranged differently."]}, "run_times": {"this_property": ["r²SCAN DFPT Γ-point phonons, permittivity and Born charges with their ground state (22 atoms, 36 k-points, further k-points of its own for the field's response): 59 s on 16 vCPUs (AMD EPYC)."]}}